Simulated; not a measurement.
{"series": "Ions by the loss of SH from Mg(SH)X, in the gas", "what_changes": "the ligand X", "about": "These values are gathered from the members' own records, and the series may have further members that aren't given here. A pair of members is compared in the methods that have both. The methods disagree on it if two put it in opposite orders, each by more than any stated margin, and it's otherwise too close to tell if one is within that margin. Signs are counted likewise. A percentage is null where the mean size is within the margin. Agreement between methods doesn't show that they're right.", "quantities": [{"quantity": "the threshold at 0 K of dissociative attachment, with the electron on what is lost, in eV", "methods_and_checks": ["A threshold is the least energy that an electron has to bring for the parts at rest, with no barrier or resonance calculated, and a negative one means that the step gives out energy. Single points in PySCF, in a triple-zeta basis with diffuse functions (quadruple zeta for CCSD(T)), on ωB97X-D3(BJ) structures, with a shared spin–orbit shift and, unless the value is vertical, zero-point energy. A member may never have been made. Each ion has the lowest form that any start reached. Other isomers weren't searched for, and may lie lower. Thresholds of attachment aren't checked against measurements."], "members": [{"member": "e⁻ + MgCp(SH) → MgCp + SH⁻ (X = Cp)", "ωB97M-V": 1.47, "PBE0-D3(BJ)": 1.35, "r²SCAN-D4": 1.33, "B2GP-PLYP-D3(BJ)": 1.42, "CCSD(T)": 1.4}, {"member": "e⁻ + MgCl(SH) → MgCl + SH⁻ (X = Cl)", "ωB97M-V": 1.33, "PBE0-D3(BJ)": 1.23, "r²SCAN-D4": 1.21, "B2GP-PLYP-D3(BJ)": 1.28, "CCSD(T)": 1.3}, {"member": "e⁻ + Mg(SH)2 → Mg(SH) + SH⁻ (X = SH, sulfanyl)", "ωB97M-V": 1.35, "PBE0-D3(BJ)": 1.25, "r²SCAN-D4": 1.24, "B2GP-PLYP-D3(BJ)": 1.3, "CCSD(T)": 1.33}], "agreement": {"margin": 0.05, "all methods": {"on_each_member's_sign": {"agree": 3, "disagree": 0}, "on_each_pair's_order": {"agree": 2, "disagree": 0, "too_close_to_tell": 1}}, "PBE0-D3(BJ) against ωB97M-V": {"on_each_member's_sign": {"agree": 3, "disagree": 0}, "on_each_pair's_order": {"agree": 2, "disagree": 0, "too_close_to_tell": 1}, "mean_difference": -0.107, "mean_absolute_difference_as_percent_of_the_mean_size": 7.7, "mean_absolute_difference_in_changes_between_members_as_percent_of_their_mean_size": 14.3}, "r²SCAN-D4 against ωB97M-V": {"on_each_member's_sign": {"agree": 3, "disagree": 0}, "on_each_pair's_order": {"agree": 2, "disagree": 0, "too_close_to_tell": 1}, "mean_difference": -0.123, "mean_absolute_difference_as_percent_of_the_mean_size": 8.9, "mean_absolute_difference_in_changes_between_members_as_percent_of_their_mean_size": 21.4}, "B2GP-PLYP-D3(BJ) against ωB97M-V": {"on_each_member's_sign": {"agree": 3, "disagree": 0}, "on_each_pair's_order": {"agree": 2, "disagree": 0, "too_close_to_tell": 1}, "mean_difference": -0.05, "mean_absolute_difference_as_percent_of_the_mean_size": 3.6, "mean_absolute_difference_in_changes_between_members_as_percent_of_their_mean_size": 0.0}, "CCSD(T) against ωB97M-V": {"on_each_member's_sign": {"agree": 3, "disagree": 0}, "on_each_pair's_order": {"agree": 2, "disagree": 0, "too_close_to_tell": 1}, "mean_difference": -0.04, "mean_absolute_difference_as_percent_of_the_mean_size": 2.9, "mean_absolute_difference_in_changes_between_members_as_percent_of_their_mean_size": 35.7}}}, {"quantity": "the threshold at 0 K of dissociative ionisation, in eV", "methods_and_checks": ["A threshold is the least energy that an electron has to bring for the parts at rest, with no barrier or resonance calculated, and a negative one means that the step gives out energy. Single points in PySCF, in a triple-zeta basis with diffuse functions (quadruple zeta for CCSD(T)), on ωB97X-D3(BJ) structures, with a shared spin–orbit shift and, unless the value is vertical, zero-point energy. A member may never have been made. Each ion has the lowest form that any start reached. Other isomers weren't searched for, and may lie lower. The check that follows covers only the members that are marked as within it. On 16 measured thresholds of dissociative ionisation (of halomethanes, three hydrides and three carbonyls), ωB97M-V is off by a mean of 0.25 eV (2.1%), which passes the limit of 3% that was set beforehand, as do its trends."], "members": [{"member": "e⁻ + MgCp(SH) → MgCp⁺ + SH + 2 e⁻ (X = Cp)", "ωB97M-V": 10.17, "PBE0-D3(BJ)": 10.16, "r²SCAN-D4": 10.16, "B2GP-PLYP-D3(BJ)": 10.17, "CCSD(T)": 10.22}, {"member": "e⁻ + MgCl(SH) → MgCl⁺ + SH + 2 e⁻ (X = Cl)", "ωB97M-V": 11.22, "PBE0-D3(BJ)": 11.24, "r²SCAN-D4": 11.21, "B2GP-PLYP-D3(BJ)": 11.21, "CCSD(T)": 11.25}, {"member": "e⁻ + Mg(SH)2 → Mg(SH)⁺ + SH + 2 e⁻ (X = SH, sulfanyl)", "ωB97M-V": 10.81, "PBE0-D3(BJ)": 10.81, "r²SCAN-D4": 10.82, "B2GP-PLYP-D3(BJ)": 10.77, "CCSD(T)": 10.85}], "agreement": {"margin": 0.05, "all methods": {"on_each_member's_sign": {"agree": 3, "disagree": 0}, "on_each_pair's_order": {"agree": 3, "disagree": 0}}, "PBE0-D3(BJ) against ωB97M-V": {"on_each_member's_sign": {"agree": 3, "disagree": 0}, "on_each_pair's_order": {"agree": 3, "disagree": 0}, "mean_difference": 0.00333, "mean_absolute_difference_as_percent_of_the_mean_size": 0.1, "mean_absolute_difference_in_changes_between_members_as_percent_of_their_mean_size": 2.9}, "r²SCAN-D4 against ωB97M-V": {"on_each_member's_sign": {"agree": 3, "disagree": 0}, "on_each_pair's_order": {"agree": 3, "disagree": 0}, "mean_difference": -0.00333, "mean_absolute_difference_as_percent_of_the_mean_size": 0.1, "mean_absolute_difference_in_changes_between_members_as_percent_of_their_mean_size": 1.9}, "B2GP-PLYP-D3(BJ) against ωB97M-V": {"on_each_member's_sign": {"agree": 3, "disagree": 0}, "on_each_pair's_order": {"agree": 3, "disagree": 0}, "mean_difference": -0.0167, "mean_absolute_difference_as_percent_of_the_mean_size": 0.2, "mean_absolute_difference_in_changes_between_members_as_percent_of_their_mean_size": 3.8}, "CCSD(T) against ωB97M-V": {"on_each_member's_sign": {"agree": 3, "disagree": 0}, "on_each_pair's_order": {"agree": 3, "disagree": 0}, "mean_difference": 0.04, "mean_absolute_difference_as_percent_of_the_mean_size": 0.4, "mean_absolute_difference_in_changes_between_members_as_percent_of_their_mean_size": 1.9}}}, {"quantity": "the threshold at 0 K of dissociative attachment, with the electron on what remains, in eV", "methods_and_checks": ["A threshold is the least energy that an electron has to bring for the parts at rest, with no barrier or resonance calculated, and a negative one means that the step gives out energy. Single points in PySCF, in a triple-zeta basis with diffuse functions (quadruple zeta for CCSD(T)), on ωB97X-D3(BJ) structures, with a shared spin–orbit shift and, unless the value is vertical, zero-point energy. A member may never have been made. Each ion has the lowest form that any start reached. Other isomers weren't searched for, and may lie lower. Thresholds of attachment aren't checked against measurements."], "members": [{"member": "e⁻ + MgCp(SH) → MgCp⁻ + SH (X = Cp)", "ωB97M-V": 2.69, "PBE0-D3(BJ)": 2.64, "r²SCAN-D4": 2.8, "B2GP-PLYP-D3(BJ)": 2.66, "CCSD(T)": 2.7}, {"member": "e⁻ + MgCl(SH) → MgCl⁻ + SH (X = Cl)", "ωB97M-V": 1.98, "PBE0-D3(BJ)": 1.91, "r²SCAN-D4": 2.04, "B2GP-PLYP-D3(BJ)": 1.98, "CCSD(T)": 1.96}, {"member": "e⁻ + Mg(SH)2 → Mg(SH)⁻ + SH (X = SH, sulfanyl)", "ωB97M-V": 2.15, "PBE0-D3(BJ)": 2.08, "r²SCAN-D4": 2.19, "B2GP-PLYP-D3(BJ)": 2.14, "CCSD(T)": 2.11}], "agreement": {"margin": 0.05, "all methods": {"on_each_member's_sign": {"agree": 3, "disagree": 0}, "on_each_pair's_order": {"agree": 3, "disagree": 0}}, "PBE0-D3(BJ) against ωB97M-V": {"on_each_member's_sign": {"agree": 3, "disagree": 0}, "on_each_pair's_order": {"agree": 3, "disagree": 0}, "mean_difference": -0.0633, "mean_absolute_difference_as_percent_of_the_mean_size": 2.8, "mean_absolute_difference_in_changes_between_members_as_percent_of_their_mean_size": 2.8}, "r²SCAN-D4 against ωB97M-V": {"on_each_member's_sign": {"agree": 3, "disagree": 0}, "on_each_pair's_order": {"agree": 3, "disagree": 0}, "mean_difference": 0.07, "mean_absolute_difference_as_percent_of_the_mean_size": 3.1, "mean_absolute_difference_in_changes_between_members_as_percent_of_their_mean_size": 9.9}, "B2GP-PLYP-D3(BJ) against ωB97M-V": {"on_each_member's_sign": {"agree": 3, "disagree": 0}, "on_each_pair's_order": {"agree": 3, "disagree": 0}, "mean_difference": -0.0133, "mean_absolute_difference_as_percent_of_the_mean_size": 0.6, "mean_absolute_difference_in_changes_between_members_as_percent_of_their_mean_size": 4.2}, "CCSD(T) against ωB97M-V": {"on_each_member's_sign": {"agree": 3, "disagree": 0}, "on_each_pair's_order": {"agree": 3, "disagree": 0}, "mean_difference": -0.0167, "mean_absolute_difference_as_percent_of_the_mean_size": 1.0, "mean_absolute_difference_in_changes_between_members_as_percent_of_their_mean_size": 7.0}}}]}